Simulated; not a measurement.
{"what": "The passage of one Pt atom through graphene with a divacancy rebuilt as three pentagons and three heptagons.", "series": ["Metals through graphene with a divacancy rebuilt as three pentagons and three heptagons (the metal changes)", "Pt through openings in graphene (the opening changes)"], "method": "Plane-wave PAW DFT in our DFT code, with a smooth cutoff about 570 eV, Gaussian smearing of 0.05 eV, a dipole correction and a search for lower electronic states at each minimum and top. Structures, and every value that names no other method, are from r²SCAN+rVV10 on a shifted 2×2 k-mesh, at its own lattice constant. The values of HSE06+rVV10, rev-vdW-DF2, RPBE are single points at those structures, and not their own minima or saddles. HSE06's rVV10 has our DFT code's own fitted damping. RPBE has no dispersion. Each value under energies includes the change that r²SCAN+rVV10 gave on a shifted 4×4 k-mesh. The periodic cell is neutral, with one guest, and the sheet free-standing, with no substrate, metal film or field. Energies are static, with no zero-point or thermal terms, and with collinear spin and no spin–orbit coupling.", "search": "The learned potential PET-MAD-S 1.6 proposed the structures: it dropped the atom on up to ten spots of each face (or of one, where they're alike) and put it at 16 random places in the sheet, all within 2.3 Å of the defect's middle, and relaxed 4 ways through, of which 1 had its minima relaxed in DFT. The minima and tops given here were then relaxed in r²SCAN+rVV10, with every atom free and the cell fixed, the tops by a climbing elastic band. The atom was also dropped into the widest channel in r²SCAN+rVV10 itself. The path is the lowest over all those hops, which may be joined through copies by symmetry. Hops that looked far lower than the highest weren't climbed. No path was tried on which the atom stays behind in place of one of the sheet's, so a lower route may exist. The landings and the path were chosen on the coarser k-mesh. In choosing the deepest minimum, two more within 0.15 eV of the lowest were also compared on the finer one.", "lab_check": "The barriers are unchecked, as we found no measured one for a metal's passage through a known opening. Against related measurements, mostly on supported sheets or bulk crystals, r²SCAN+rVV10 missed two of our marks. Taking a top under the free atom's energy plus 0.3 eV as passable, it gave 4 of 5 reported outcomes (3 of them inferred with DFT's help), but not the only one that was blocked, Au at bilayer silica. For K on graphene it gave a binding 46% (0.46 eV) stronger, and a height just over 7% lower, than those on graphite, against marks of 25% and 7%. It met our marks on 6 bond lengths in graphene's holes (1.2% off on average; 4 are EXAFS fits of N-doped carbon powders) and on adatoms' sites and magnetism (5 of 6 right, but not Co's site).", "known_errors": "The search can miss a lower path or minimum. A second one, with other random starts and twice the effort, moved 5 of 58 random cases' barriers by over 0.1 eV: one down by 0.4 eV (53%), and four up by 8 to 14%. Another learned potential led DFT to a barrier over 0.1 eV lower in 2 of 27 (by 4 to 5%), and to such a deeper minimum in 1 of 28 (by 7% of its binding). Cells about twice as large moved 10 barriers by 0.05 eV on average (1.5% of their mean, but 45% of the smallest), and their binding energies by up to 7%, though the cases that depend most on the k-mesh weren't among them. In 4 cases VASP, on the same structures, differed by up to 0.02 eV in the barrier (at most 8%) and up to 0.13 eV in the binding energy (29% of that one).", "definitions": "A minimum counts if the guest has pulled none of the sheet's atoms from its place and lies within 3.1 Å of the defect's axis, or else only where no other was found. A landing is the lowest such one that an atom dropped from that side relaxed into, which can lie within the sheet, or at which the proposed paths stopped at over 0.5 Å from the middle on that side, if the way from there has the same top. A barrier is the path's top over that landing, so it leaves out the energy to get away again afterwards. The binding energy is the free atom's and the empty sheet's, less that of the deepest minimum that counts, which needn't lie on the path. A height is over the sheet's middle plane, as that lies about the atom. The solid metal is fcc Pt.", "empty_sheet": {"cell": "C70", "unstrained_lattice_constant_A": 2.455, "faces_are_alike": true, "widest_straight_channel_radius_to_the_nuclei_A": 1.59, "buckling_A": 0.01, "cell_moment_muB": {"r²SCAN+rVV10": 0.0, "HSE06+rVV10": 0.0, "rev-vdW-DF2": 0.0, "RPBE": 0.0}, "about_the_moments": "On the finer k-mesh r²SCAN+rVV10 gives the cell 0.71 μB, so these moments, and the splitting of any levels, come partly from the coarser one.", "work_function_of_the_upper_face_eV": 4.74, "about": "This is the lowest form that was found from starts near the plain cut. One whose atoms have hopped to other sites could be lower."}, "free_atom_moment_muB": {"r²SCAN+rVV10": 2.0, "HSE06+rVV10": 2.0, "rev-vdW-DF2": 2.0, "RPBE": 2.0}, "energies": {"barrier_from_above_eV": {"r²SCAN+rVV10": 2.87, "HSE06+rVV10": 3.12, "rev-vdW-DF2": 3.05, "RPBE": 3.3}, "binding_energy_eV": {"r²SCAN+rVV10": 2.71, "HSE06+rVV10": 2.58, "rev-vdW-DF2": 2.74, "RPBE": 1.95}, "top_over_the_free_atom_eV": {"r²SCAN+rVV10": 0.16, "HSE06+rVV10": 0.54, "rev-vdW-DF2": 0.3, "RPBE": 1.35}, "deepest_minimum_over_the_solid_metal_eV": {"r²SCAN+rVV10": 3.4}, "top_over_the_solid_metal_eV": {"r²SCAN+rVV10": 6.27}, "deepest_minimum_over_an_adatom_on_the_perfect_sheet_eV": {"r²SCAN+rVV10": -0.96, "HSE06+rVV10": -0.98, "rev-vdW-DF2": -0.89, "RPBE": -0.86}, "top_over_an_adatom_on_the_perfect_sheet_eV": {"r²SCAN+rVV10": 1.91, "HSE06+rVV10": 2.14, "rev-vdW-DF2": 2.16, "RPBE": 2.44}}, "agreement": {"barrier_from_above": "The 4 functionals span 0.43 eV (15% of r²SCAN+rVV10's value), and agree on the sign.", "binding_energy": "The 4 functionals span 0.79 eV (29% of r²SCAN+rVV10's value), and agree on the sign.", "top_over_the_free_atom": "The 4 functionals span 1.19 eV (744% of r²SCAN+rVV10's value), and agree on the sign."}, "rates": {"about": "log₁₀ of the passages a second of an atom at the upper landing, by Arrhenius's law with an assumed, and not calculated, attempt frequency of 10¹³ per second. It leaves out getting away on the far side, and the atom's leaving by easier ways.", "at_100_C": {"r²SCAN+rVV10": -25.8, "HSE06+rVV10": -29.1, "rev-vdW-DF2": -28.2, "RPBE": -31.6, "spread_in_decades": 5.8}, "at_400_C": {"r²SCAN+rVV10": -8.5, "HSE06+rVV10": -10.4, "rev-vdW-DF2": -9.8, "RPBE": -11.7, "spread_in_decades": 3.2}}, "landing_from_above": {"height_A": 1.96, "nearest_neighbours_A": {"C": [2.02, 2.07]}, "guest_hirshfeld_moment_muB": 0.21, "guest_bader_charge_e": 0.04, "largest_move_of_a_sheet_atom_A": 0.15, "cell_moment_muB": {"r²SCAN+rVV10": 0.95, "HSE06+rVV10": 1.0, "rev-vdW-DF2": 0.0, "RPBE": 0.0}, "about_the_moments": "On the finer k-mesh r²SCAN+rVV10 gives the cell 1.22 μB, so these moments, and the splitting of any levels, come partly from the coarser one.", "work_function_of_the_upper_face_eV": 4.52}, "top_of_the_path": {"height_A": 0.3, "nearest_neighbours_A": {"C": [1.95, 1.95, 1.96, 1.96, 2.23]}, "guest_hirshfeld_moment_muB": 0.0, "guest_bader_charge_e": 0.57, "sheet_bonds_opened": ["C–C from 1.52 to 2.79 Å", "C–C from 1.52 to 2.79 Å"], "largest_move_of_a_sheet_atom_A": 1.07, "cell_moment_muB": {"r²SCAN+rVV10": 0.0, "HSE06+rVV10": 0.0, "rev-vdW-DF2": 0.0, "RPBE": 0.0}, "work_function_of_the_upper_face_eV": 4.73, "energy_of_bending_the_sheet_alone_eV": 9.61}, "path": {"about": "From above to below, in r²SCAN+rVV10, without the finer mesh. Energies count from the landing from above, and the images' include the smearing's entropy.", "steps": [{"minimum_eV": 0.0, "height_A": 1.96, "nearest_neighbours_A": {"C": [2.02, 2.07]}}, {"hop": "climbed", "top_eV": 2.62, "images_height_A": [1.96, 1.99, 1.96, 1.68, 1.18, 0.92], "images_eV": [-0.01, 0.11, 0.5, 1.19, 2.62, 2.19], "images_cell_moment_muB": [0.0, 0.8, 0.9, 0.9, 1.0, 0.0]}, {"minimum_eV": 2.18, "height_A": 0.92, "nearest_neighbours_A": {"C": [1.96, 1.96, 1.99, 1.99]}}, {"hop": "climbed", "top_eV": 2.84, "images_height_A": [0.92, 0.85, 0.3, -0.38, -0.87, -0.92], "images_eV": [2.19, 2.41, 2.84, 2.77, 2.4, 2.19], "images_cell_moment_muB": [0, 0, 0, 0, 0, 0]}, {"minimum_eV": 2.18, "height_A": -0.92, "nearest_neighbours_A": {"C": [1.96, 1.96, 1.99, 1.99]}}, {"hop": "a copy of another by symmetry", "top_eV": 2.62, "images_height_A": [-0.92, -1.18, -1.68, -1.96, -1.99, -1.96], "images_eV": [2.19, 2.62, 1.19, 0.5, 0.11, -0.01], "images_cell_moment_muB": [0.0, 1.0, 0.9, 0.9, 0.8, 0.0]}, {"minimum_eV": 0.0, "height_A": -1.96, "nearest_neighbours_A": {"C": [2.02, 2.07]}}], "crosses_this_far_from_the_axis_A": 1.3}, "structures": {"about": "Cartesian positions in Å, from r²SCAN+rVV10, of the guest and of 24 of the sheet's atoms about its way.", "cell": [[14.728, 0.0, 0.0], [-7.364, 12.755, 0.0], [0.0, 0.0, 14.0]], "empty": ["C -1.27 3.60 0.00", "C -0.17 2.70 0.00", "C 2.36 -2.65 0.00", "C 3.62 -3.43 0.00", "C 2.42 -1.20 0.00", "C 2.42 1.20 0.00", "C 3.75 0.69 0.00", "C 1.12 3.37 0.00", "C 2.36 2.65 0.00", "C 3.75 -0.70 0.00", "C -3.47 0.72 0.00", "C -2.48 -2.90 0.00", "C -1.27 -3.59 0.00", "C -3.48 -0.72 0.00", "C -2.25 -1.50 0.00", "C -2.25 1.50 0.00", "C -2.48 2.90 0.00", "C 1.16 -4.84 0.00", "C -0.17 -2.70 0.00", "C 1.12 -3.37 0.00", "C 0.00 0.00 0.00", "C 1.49 0.00 0.00", "C -0.74 1.29 0.00", "C -0.74 -1.29 0.00"], "landing_from_above": ["Pt 0.73 -0.08 2.02", "C -1.28 3.61 -0.01", "C -0.18 2.71 0.00", "C 2.37 -2.66 0.01", "C 3.62 -3.43 0.00", "C 2.46 -1.23 0.04", "C 2.46 1.23 0.04", "C 3.76 0.70 0.00", "C 1.11 3.37 0.01", "C 2.37 2.66 0.02", "C 3.76 -0.70 0.00", "C -3.48 0.72 -0.01", "C -2.48 -2.91 0.00", "C -1.28 -3.61 0.00", "C -3.48 -0.72 0.00", "C -2.26 -1.51 0.00", "C -2.26 1.51 -0.02", "C -2.48 2.92 -0.02", "C 1.16 -4.84 0.00", "C -0.17 -2.71 0.01", "C 1.11 -3.37 0.00", "C -0.04 0.00 0.09", "C 1.50 0.00 0.15", "C -0.78 1.31 -0.01", "C -0.78 -1.31 0.01"], "top_of_the_path": ["Pt 0.67 -1.15 0.31", "C -1.32 3.69 -0.15", "C -0.24 2.86 -0.39", "C 2.56 -2.96 0.86", "C 3.77 -3.61 0.62", "C 2.53 -1.55 0.76", "C 2.34 1.27 -0.42", "C 3.61 0.60 -0.03", "C 1.10 3.45 -0.40", "C 2.35 2.73 -0.44", "C 3.68 -0.80 0.36", "C -3.54 0.77 -0.41", "C -2.32 -2.83 -0.03", "C -1.15 -3.59 0.36", "C -3.54 -0.67 -0.44", "C -2.27 -1.40 -0.42", "C -2.36 1.63 -0.39", "C -2.54 2.99 -0.15", "C 1.24 -5.07 0.63", "C 0.08 -2.97 0.75", "C 1.28 -3.69 0.85", "C -0.26 0.45 -0.93", "C 1.19 0.46 -0.65", "C -0.92 1.59 -0.60", "C -1.00 -0.81 -0.65"]}, "run_times": ["relaxation with r²SCAN+rVV10 in our DFT code (2 atoms): 4 s on 8 vCPUs (AMD EPYC).", "starting structures, relaxed by the learned potential PET-MAD-S 1.6 (70 atoms): 69 s on 4 vCPUs (AMD EPYC).", "r²SCAN+rVV10 relaxations in our DFT code, with searches for lower electronic states, 10 runs (70 to 71 atoms): 52 to 272 s each on 16 vCPUs (AMD EPYC, Intel Xeon).", "a search for resting places and paths, by the learned potential PET-MAD-S 1.6 (71 atoms): 836 s on 8 vCPUs (AMD EPYC).", "r²SCAN+rVV10 climbing elastic band in our DFT code, with a search for lower electronic states at its top, 3 runs (71 atoms): 318 to 2,903 s each on 16 vCPUs (AMD EPYC).", "single points in our DFT code, with searches for lower electronic states, by r²SCAN+rVV10, rev-vdW-DF2, RPBE, 6 runs (1 to 71 atoms): 229 to 1,393 s each on 16 vCPUs (AMD EPYC, AMD EPYC 9755, Intel Xeon, Intel Xeon 6975P-C).", "HSE06+rVV10 single point in our DFT code, started from r²SCAN+rVV10's, with searches for lower electronic states, 2 runs (71 atoms): 1,212 to 2,079 s each on 16 vCPUs (AMD EPYC, Intel Xeon).", "single points in our DFT code, with searches for lower electronic states, by r²SCAN+rVV10 (70 atoms): 187 s on 16 vCPUs (AMD EPYC).", "HSE06+rVV10 single point in our DFT code, started from r²SCAN+rVV10's, with searches for lower electronic states, 2 runs (1 to 70 atoms): 29 to 45 s each on one H200.", "r²SCAN+rVV10 relaxation of the solid metal in our DFT code (1 atoms): 10 s on 8 vCPUs (AMD EPYC)."]}